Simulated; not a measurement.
{"material": "amorphous SiO₂/largely crystalline HfO₂ with an oxide layer of 50% Gd and 50% Sc, at 3.6×10¹⁴ cations/cm²", "family": "thinner and thicker dipole layers between amorphous silica and largely crystalline hafnia", "design": {"dopant": "Gd", "codopant": "Sc", "share": 50, "cations": 4}, "added_cations_1e14_per_cm2": {"Gd": 1.81, "Sc": 1.81}, "method": "Learned potentials made this structure. NEP89 quenched the two films, and PET-MAD relaxed them, and then, with every mass set to 25 u, melted the middle of the stack at 5000 K, held it at 3200 K for 4.5 ps, cooled it to 1400 K in 9 ps and then to 100 K, and relaxed it. r²SCAN in VASP at 420 eV (PAW, Γ point, dipole correction) then relaxed it for up to 12 steps, towards 0.12 eV/Å. Atoms tagged 0 stayed where the potentials put them, and those tagged 2 moved as one body. A threshold shift is the vacuum step of a blank, which is the same stack with a layer of HfO₂, less this stack's. The learned potential is poor for open 4f shells, so it melted Y in place of Gd, and only the DFT relaxation tells the two apart. There Gd is trivalent, with its 4f electrons held in the core, so their levels are left out of the gap. Our DFT code has no PAW file of Eu, Gd or Yb with 4f in the core, so VASP calculated these cells. The undoped ones are our DFT code's. The blank's layer has as many cations as this one. What HSE06 adds to the blank is taken from a blank with eight. No cell was tested for whether bonds still join the silica to the hafnia.", "check_against_measurements": "At this dose the method failed its check. With La, Al and Y, mean shifts from the blank were 0.165 V off, where predicting no shift gives 0.166, though the three came out in the measured order. From the stack with no layer, which wasn't the check's zero, they were 0.05 V off. The measured values were interpolated or scaled from other doses, and the other elements and quantities are unchecked at this one. Measured with Gd alone, in other stacks: about −0.35 V from a cap of unknown dose, though +0.11 V without the gate's silicon overlayer (Caraveo-Frescas et al., Applied Physics Letters, 2012). Measured with Sc alone, in other stacks: −0.05 V for a whole film of its oxide, with fixed charge taken out (Adachi et al., ECS Transactions 11(4), 157, 2007).", "limits": "There is no silicon channel, gate metal or fixed charge, and the layer was put at the interface by hand. The potentials have no explicit long-range electrostatics. PET-MAD's energies favour large dipoles more than r²SCAN's do, so it probably exaggerates differences between layers. The slab's free faces can set its gap. The melt's height is fixed by an assumed volume for each oxide, which the added thickness mostly repeats.", "note": "This is one small glass. Its step scatters from glass to glass by 0.6 to 1.2 V, depending on the layer, so only the mean of many is a prediction. A state's shares are of its weight inside VASP's PAW spheres, and another division would give other shares.", "zero_of_the_shifts": "The blank only adds HfO₂ to HfO₂, which should shift nothing, yet its vacuum step lies 0.21 ± 0.05 V from that of the stack with no layer, for an unknown cause. So the zero of these shifts is unsure by about that much, and those from the blank were mostly more negative than the measured ones. This layer's mean shift is negative from the blank and positive from the stack with no layer, so the calculation doesn't show which way it moves a threshold.", "threshold_shift_of_all_cells_V": {"mean": -0.132, "standard_error": 0.083, "cells": 128, "mean_from_the_stack_with_no_layer": 0.081}, "r2SCAN": {"vacuum_step_hafnia_less_silica_eV": -0.17, "slab_gap_eV": 4.26, "highest_filled_state_shares": {"O": 0.94, "Si": 0.0, "Hf": 0.06, "Gd": 0.0, "Sc": 0.0}, "lowest_empty_state_shares": {"O": 0.3, "Si": 0.12, "Hf": 0.23, "Gd": 0.31, "Sc": 0.04}, "threshold_shift_V": -1.277, "largest_force_left_eV_per_angstrom": 0.428, "dopants": {"Gd": {"effective_coordination_number": 4.31, "oxygen_bond_angstrom": 2.238, "share_of_its_oxygens_on_Si": 0.78, "share_of_its_oxygens_on_Hf": 0.44}, "Sc": {"effective_coordination_number": 4.2, "oxygen_bond_angstrom": 2.025, "share_of_its_oxygens_on_Si": 0.89, "share_of_its_oxygens_on_Hf": 0.11}}, "Si_O_Si_bridges": 39, "oxygens_on_one_Si": 17, "O_O_bonds": 0}, "structure_from_the_learned_potentials": {"cell_angstrom": [10.5, 10.5, 28.0], "elements": "O Si O O O O Si O O O Si O O Si O O Si Si Si O O Si O O O Si Si O Si O O O Si O O Si Si O O Si O Si O Si O O O O Si Si O O Si O O Si O O Si O O O O O O O Si O O O Si O O O Hf O O O O O Hf O O Hf O O Hf O O O Hf O O O Hf O O O Hf O Hf O O O O O O O O O O O Hf O O Hf Hf Hf O O Hf O O Hf Hf Hf Hf Hf Hf Hf O O O Hf Hf Hf O O O O O O Hf O Gd O O O O O Sc Gd Sc O", "tags": "0100100010110011011101001011001101001001100010000001001000010111011011111122122211121122122121122121112221121222221121222221212221111111211112121111111111", "positions_angstrom": [[7.891, 5.193, 6.437], [9.411, 2.064, 10.573], [6.822, 0.282, 8.167], [1.609, 0.13, 8.117], [1.954, 1.457, 10.338], [0.536, 1.276, 5.996], [8.693, 3.921, 7.101], [8.406, 7.182, 8.138], [3.385, 9.268, 11.904], [0.491, 7.145, 8.031], [8.798, 4.775, 10.184], [7.908, 1.967, 9.962], [2.058, 3.404, 5.487], [9.74, 7.282, 9.077], [9.86, 6.06, 10.168], [6.964, 8.628, 9.864], [4.563, 2.6, 8.376], [3.302, 7.727, 11.414], [0.994, 4.44, 14.65], [7.428, 5.021, 10.903], [5.439, 8.671, 7.87], [9.056, 0.19, 12.752], [3.94, 5.146, 5.348], [1.858, 6.798, 5.758], [2.416, 3.563, 11.87], [4.308, 0.776, 6.047], [1.806, 7.898, 16.319], [0.251, 7.879, 16.845], [6.03, 9.64, 9.021], [7.02, 7.79, 5.964], [5.646, 10.264, 12.917], [3.949, 1.384, 12.051], [7.302, 1.797, 8.433], [9.58, 8.581, 10.01], [4.41, 7.724, 5.602], [0.564, 7.515, 6.434], [8.175, 8.705, 10.929], [9.622, 7.086, 5.806], [4.414, 2.258, 5.298], [3.081, 2.358, 11.078], [8.086, 10.169, 11.56], [1.221, 1.483, 8.92], [6.127, 2.892, 8.473], [3.434, 6.524, 6.084], [2.528, 4.063, 15.05], [3.928, 3.719, 7.421], [5.436, 10.142, 5.69], [4.317, 1.161, 7.639], [8.194, 6.815, 6.558], [3.628, 3.622, 5.832], [8.135, 2.38, 7.149], [1.92, 6.993, 11.892], [0.884, 2.815, 6.416], [3.536, 6.479, 7.694], [10.165, 1.464, 9.279], [1.424, 10.497, 6.495], [8.848, 4.271, 8.662], [2.868, 0.084, 5.759], [5.616, 8.594, 6.253], [9.81, 3.661, 10.889], [0.703, 9.109, 6.177], [6.517, 8.466, 19.194], [6.753, 3.338, 18.383], [5.068, 10.318, 10.159], [10.112, 3.799, 6.328], [4.02, 2.824, 9.855], [2.632, 6.541, 8.975], [1.507, 2.741, 7.932], [4.659, 6.917, 11.629], [8.133, 0.954, 13.881], [4.575, 10.376, 11.747], [2.991, 7.851, 9.766], [2.909, 0.839, 19.109], [8.21, 5.787, 16.727], [10.046, 0.604, 21.172], [8.299, 9.988, 20.885], [2.97, 6.945, 16.965], [6.547, 9.666, 22.697], [8.297, 7.264, 20.693], [8.294, 2.014, 20.686], [6.624, 5.006, 15.754], [1.931, 7.923, 14.733], [10.023, 0.321, 15.671], [4.796, 8.518, 22.274], [9.339, 3.078, 17.339], [8.571, 9.04, 17.725], [1.295, 8.52, 22.278], [1.295, 4.741, 20.888], [6.376, 5.729, 14.017], [4.795, 9.989, 20.883], [8.295, 3.265, 22.272], [1.605, 1.31, 16.925], [8.296, 4.739, 20.886], [7.138, 3.143, 15.187], [7.938, 7.215, 18.442], [3.047, 1.973, 22.642], [3.05, 7.224, 22.65], [1.991, 5.277, 9.576], [6.546, 5.853, 21.177], [2.04, 9.418, 16.908], [10.434, 9.918, 17.267], [9.817, 1.416, 11.973], [4.793, 4.74, 20.887], [6.542, 7.225, 22.645], [6.545, 1.973, 22.64], [3.58, 5.628, 18.976], [9.657, 6.039, 18.973], [4.792, 7.265, 20.69], [0.786, 5.52, 15.912], [4.793, 2.014, 20.686], [10.042, 1.972, 22.645], [1.295, 9.99, 20.885], [3.045, 0.604, 21.171], [1.292, 7.267, 20.696], [4.446, 9.273, 18.038], [9.006, 2.01, 15.478], [8.297, 8.517, 22.276], [2.798, 4.87, 16.912], [3.044, 9.666, 22.698], [1.292, 2.017, 20.688], [4.794, 3.265, 22.272], [10.047, 9.664, 22.701], [10.043, 7.222, 22.654], [9.97, 5.003, 17.355], [10.045, 5.855, 21.18], [1.46, 2.247, 18.592], [1.294, 3.267, 22.274], [6.547, 0.602, 21.17], [3.044, 5.855, 21.179], [8.073, 1.932, 18.553], [1.223, 4.195, 18.084], [3.454, 3.068, 17.972], [6.601, 0.625, 19.06], [4.995, 4.018, 18.842], [4.841, 7.328, 18.448], [3.405, 0.32, 17.273], [6.545, 4.413, 22.7], [6.272, 7.583, 16.966], [10.14, 0.88, 18.876], [10.394, 3.274, 14.822], [6.335, 5.858, 19.063], [10.045, 4.412, 22.702], [6.52, 9.767, 17.572], [3.044, 4.413, 22.702], [5.995, 1.254, 14.389], [8.069, 7.542, 12.021], [5.136, 0.437, 16.183], [4.92, 4.873, 16.84], [0.571, 5.296, 13.331], [10.016, 9.522, 13.206], [6.486, 6.306, 12.159], [0.424, 7.631, 13.39], [1.218, 4.989, 11.429], [7.74, 0.942, 16.81]]}, "structure_after_r2SCAN": {"cell_angstrom": [10.5, 10.5, 28.0], "elements": "O Si O O O O Si O O O Si O O Si O O Si Si Si O O Si O O O Si Si O Si O O O Si O O Si Si O O Si O Si O Si O O O O Si Si O O Si O O Si O O Si O O O O O O O Si O O O Si O O O Hf O O O O O Hf O O Hf O O Hf O O O Hf O O O Hf O O O Hf O Hf O O O O O O O O O O O Hf O O Hf Hf Hf O O Hf O O Hf Hf Hf Hf Hf Hf Hf O O O Hf Hf Hf O O O O O O Hf O Gd O O O O O Sc Gd Sc O", "tags": "0100100010110011011101001011001101001001100010000001001000010111011011111122122211121122122121122121112221121222221121222221212221111111211112121111111111", "positions_angstrom": [[7.891, 5.193, 6.437], [9.409, 2.055, 10.579], [6.822, 0.282, 8.167], [1.609, 0.13, 8.117], [1.944, 1.485, 10.335], [0.536, 1.276, 5.996], [8.693, 3.921, 7.101], [8.406, 7.182, 8.138], [3.407, 9.244, 11.938], [0.491, 7.145, 8.031], [8.803, 4.773, 10.184], [7.908, 1.961, 9.96], [2.058, 3.404, 5.487], [9.74, 7.282, 9.077], [9.866, 6.051, 10.162], [6.968, 8.625, 9.851], [4.563, 2.6, 8.376], [3.284, 7.695, 11.496], [0.965, 4.282, 14.698], [7.409, 5.001, 10.859], [5.439, 8.671, 7.87], [9.087, 0.151, 12.732], [3.94, 5.146, 5.348], [1.858, 6.798, 5.758], [2.439, 3.574, 11.884], [4.308, 0.776, 6.047], [1.849, 7.627, 16.238], [0.162, 7.728, 16.053], [6.03, 9.64, 9.021], [7.02, 7.79, 5.964], [5.669, 10.251, 12.908], [3.935, 1.355, 12.023], [7.302, 1.797, 8.433], [9.574, 8.573, 10.01], [4.41, 7.724, 5.602], [0.564, 7.515, 6.434], [8.171, 8.677, 10.929], [9.622, 7.086, 5.806], [4.414, 2.258, 5.298], [3.085, 2.359, 11.087], [8.11, 10.146, 11.545], [1.221, 1.483, 8.92], [6.127, 2.892, 8.473], [3.434, 6.524, 6.084], [2.465, 3.775, 15.05], [3.928, 3.719, 7.421], [5.436, 10.142, 5.69], [4.317, 1.161, 7.639], [8.194, 6.815, 6.558], [3.628, 3.622, 5.832], [8.135, 2.38, 7.149], [1.92, 6.959, 12.013], [0.884, 2.815, 6.416], [3.536, 6.479, 7.694], [10.161, 1.478, 9.268], [1.424, 10.497, 6.495], [8.848, 4.271, 8.662], [2.868, 0.084, 5.759], [5.616, 8.594, 6.253], [9.797, 3.652, 10.902], [0.703, 9.109, 6.177], [6.451, 7.999, 19.02], [6.686, 2.86, 18.46], [5.062, 10.306, 10.155], [10.112, 3.799, 6.328], [4.019, 2.826, 9.853], [2.7, 6.49, 9.024], [1.507, 2.741, 7.932], [4.633, 6.854, 11.669], [8.141, 0.876, 13.856], [4.583, 10.363, 11.754], [2.992, 7.803, 9.835], [2.898, 0.413, 19.038], [8.261, 5.443, 16.672], [9.994, 0.176, 21.095], [8.247, 9.56, 20.808], [2.887, 6.58, 16.96], [6.495, 9.238, 22.62], [8.246, 6.836, 20.616], [8.242, 1.586, 20.608], [6.534, 4.952, 15.788], [2.323, 7.91, 14.741], [9.95, 0.177, 15.692], [4.744, 8.09, 22.197], [9.264, 2.664, 17.405], [8.488, 8.573, 17.559], [1.243, 8.092, 22.2], [1.243, 4.313, 20.81], [6.407, 5.579, 13.999], [4.744, 9.561, 20.805], [8.243, 2.837, 22.194], [1.655, 0.899, 16.828], [8.244, 4.311, 20.808], [7.113, 2.999, 15.286], [7.892, 6.747, 18.373], [2.995, 1.545, 22.564], [2.998, 6.796, 22.573], [2.025, 5.246, 9.625], [6.494, 5.425, 21.099], [1.837, 8.923, 17.263], [10.28, 9.542, 17.127], [9.839, 1.39, 11.967], [4.742, 4.312, 20.809], [6.491, 6.797, 22.568], [6.493, 1.545, 22.562], [3.5, 5.223, 18.938], [9.66, 5.658, 18.874], [4.74, 6.837, 20.613], [0.832, 5.293, 16.03], [4.742, 1.586, 20.608], [9.99, 1.544, 22.567], [1.243, 9.562, 20.807], [2.993, 0.176, 21.093], [1.24, 6.839, 20.618], [4.424, 8.762, 17.886], [8.908, 1.859, 15.49], [8.245, 8.089, 22.199], [2.739, 4.506, 16.953], [2.992, 9.238, 22.62], [1.24, 1.589, 20.61], [4.742, 2.837, 22.194], [9.996, 9.236, 22.624], [9.991, 6.794, 22.576], [9.94, 4.551, 17.299], [9.993, 5.427, 21.102], [1.441, 1.794, 18.515], [1.242, 2.839, 22.196], [6.496, 0.174, 21.092], [2.992, 5.427, 21.101], [8.018, 1.488, 18.509], [1.153, 3.73, 18.04], [3.375, 2.692, 17.989], [6.574, 0.142, 18.987], [4.941, 3.59, 18.804], [4.775, 6.852, 18.369], [3.317, -0.189, 17.239], [6.493, 3.985, 22.622], [6.188, 6.891, 16.836], [10.073, 0.427, 18.786], [10.27, 3.218, 14.973], [6.302, 5.414, 19.005], [9.993, 3.984, 22.624], [6.435, 9.384, 17.51], [2.992, 3.985, 22.624], [5.982, 1.099, 14.56], [8.025, 7.511, 12.008], [5.064, 0.025, 16.213], [4.841, 4.479, 16.836], [0.555, 5.211, 13.434], [10.055, 9.49, 13.187], [6.468, 6.24, 12.166], [0.464, 7.634, 13.686], [1.212, 5.01, 11.502], [7.589, 0.61, 16.683]]}, "run_times": ["melt and quench of 2 cells with the learned potential PET-MAD, 64 runs (154 atoms): 2,725 to 5,747 s each on 4 vCPUs (AMD EPYC, Intel Xeon).", "r²SCAN relaxation in VASP, 128 runs (154 atoms): 889 to 4,118 s each on 16 vCPUs (AMD EPYC, Intel Xeon).", "HSE06 single point in VASP, 4 runs (154 atoms): 1,072 to 1,148 s each on 16 vCPUs (AMD EPYC, Intel Xeon)."]}